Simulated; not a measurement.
{"formula": "UIr2Ge2", "space_group": "P4/nmm", "property": "magnetic ground state among collinear orders", "method": {"name": "r²SCAN", "program": "dft", "known_error": "On compounds of Ce, Yb and the actinides in our tests, it told rightly whether a magnet has a net moment or is an antiferromagnet in 29 of 41, and gave moments to 30 of 43 that have no magnetic order."}, "notes": ["The moments are spins alone, and a site's is that within a sphere whose radius is about 0.4 of its atom's shortest bond.", "The values with spin–orbit coupling rest on a further run, with no atom moved and the spins started along c. All the others leave it out.", "A partly filled 5f shell has several states in r²SCAN, and a calculation can end in one that is up to 0.1 eV per atom above the lowest, with another gap and another ranking of the magnetic orders. In our tests, r²SCAN's volumes for metals with moments on uranium ran from 4% too small to 7% too large.", "The moments on uranium are the spins alone, without the orbital moment, which opposes the spin and is usually as large or larger. The real moments on uranium, and their order, may be quite different, and in many such metals they vanish.", "The fillings of the 5f orbitals in these states weren't compared, so some of the difference between them may not be a coupling of the spins.", "DFT can miss strong correlation in the 5f bands of uranium, so the real states at the Fermi level may be quite different.", "r²SCAN can give a metal moments that are too large, or that the real one lacks, and can choose the wrong order."], "caution": "Some of these results are doubtful; see the notes after them.", "structure": {"origin_choice": 2, "cell": {"a": 4.23, "c": 10.027}, "sites": [["U", "2c", 0.25, 0.25, 0.2545], ["Ir", "2a", 0.75, 0.25, 0], ["Ir", "2c", 0.25, 0.25, 0.628], ["Ge", "2b", 0.75, 0.25, 0.5], ["Ge", "2c", 0.25, 0.25, 0.8677]], "relaxed_in": "r²SCAN", "starting_structure": "a calculated one from the Materials Project"}, "values": {"magnetic_order": "antiferromagnetic", "kind_of_order_is_decided_in_this_method": true, "net_moment_μB_per_formula_unit": 0.0, "site_moments_μB": {"U": [2.34, -2.34]}, "with_spin_orbit": {"sizes_of_spin_moments_μB": {"U": 2.12}}, "without_it_on_the_same_k_points": {"sizes_of_spin_moments_μB": {"U": 2.34}}, "list_of_orders": [{"order": "the ground state's order (spins opposed in none of the U–U pairs at 4.20 Å, all at 5.77 Å and all at 5.99 Å)", "energy_meV_per_magnetic_atom": -110}, {"order": "spins opposed in all of the U–U pairs at 4.20 Å, half at 5.77 Å and half at 5.99 Å", "energy_meV_per_magnetic_atom": -106}, {"order": "spins opposed in none of the U–U pairs at 4.20 Å, none at 5.77 Å and all at 5.99 Å", "energy_meV_per_magnetic_atom": -96}, {"order": "spins opposed in half of the U–U pairs at 4.20 Å, half at 5.77 Å and half at 5.99 Å", "energy_meV_per_magnetic_atom": -96}, {"order": "parallel spins", "energy_meV_per_magnetic_atom": 0}]}, "ground_state": {"method": "r²SCAN", "program": "dft", "energy_above_hull_meV_per_atom": 0}, "notes_on_the_results": {"notes": ["By their coarse meshes of k-points, the list's energies can be several meV off.", "Spins are parallel out to 4.23 Å, and opposed in all of the U–U pairs at 5.76 Å and in all at 5.92 Å. The spins form alternating (001) layers, 4.9 to 5.1 Å apart.", "This is the lowest state found from seven collinear starts. The list's distances and energies, per U, are from rougher runs with fewer k-points, on the structure relaxed from parallel spins. With the two compared states relaxed and with the full k-points, this state lies 125 meV per U below parallel spins. The list leaves out further states, from −93 up."]}}